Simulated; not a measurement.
{"what": "The passage of one H₂O molecule from the gas through monolayer 1H-MoS₂ with one S vacancy in the upper face.", "series": ["Gases through monolayer 1H-MoS₂ with one S vacancy in the upper face (the gas changes)", "H₂O through openings in monolayer 1H-MoS₂ (the opening changes)", "H₂O through sheets with one chalcogen vacancy in the upper face (the sheet changes)"], "method": "Plane-wave PAW DFT in VASP 6.6.1, with Gaussian smearing of 0.01 eV, and a correction of the energy for the cell's dipole. Structures, and every value that names no other method, are from r²SCAN+rVV10 on Γ alone, at its own lattice constant. Structures, paths and vibrations are on quicker settings (450 eV, coarser grids and softer datasets), and the values under energies are single points at 500 eV. At each minimum and top the next lower total moment was tried too. So was the next higher, if the free guest and the empty sheet have that much, if moments were opposed, or if the gap for turning a spin was under 1.2 eV. Where a low-lying state had two or more unpaired electrons on separate atoms, one start with those opposed was tried as well. The values of HSE06+D3(BJ), rev-vdW-DF2, RPBE+D3(0) are single points at those structures, from r²SCAN+rVV10's lowest spin state and any of another total within 0.4 eV, and not their own minima or saddles. D3 is added by the library dftd3, with no three-body term. Each value under energies includes the change that r²SCAN+rVV10 gave on a shifted 2×2 k-mesh. The periodic cell is neutral, with one guest, and the sheet free-standing, with no substrate or field. Spin is collinear, with no spin–orbit coupling. Energies are static, with no zero-point or thermal terms, except where they say so.", "search": "The learned potential PET-MAD-S 1.6 proposed the structures. It relaxed the gas from 36 random places and turns within the sheet, each at a fixed height and within 2.0 Å of the defect's middle, and from ten above it. From 3 of the lowest of those in which the gas and the sheet stayed whole, it pulled the gas out to both sides, which gave no whole way through. For its well, r²SCAN+rVV10 also relaxed the gas from just over that middle, in two turns. Minima were relaxed in r²SCAN+rVV10 with every atom free and the cell fixed. No way was tried on which the gas comes out in pieces or changes atoms with the sheet, and reactions weren't searched for, so a lower route or minimum may exist.", "lab_check": "This kind missed four of its five marks against measurements, in r²SCAN+rVV10, one of them only for want of two rates. The barriers out of bilayer silica's cage for Ar, Kr and Xe are 1% under, 11% over and 22% over those that we infer from release temperatures on Ru (Zhong et al., Adv. Funct. Mater. 29, 1806583), so their rise from Ar to Xe is 57% too steep. Ten wells on graphene are 19% deeper in all than values scaled from graphite's, and neon's twice as deep. Three wells' heights are within 4%. Of twelve measured limits on rates through perfect sheets, ten are met, and for two we have no rate. We found no measured barrier for a known vacancy, boundary or hole, so those are unchecked.", "known_errors": "The search can miss a lower path or minimum. Eight random cases were searched again, harder and from another seed: seven gave the same within 2 meV, and one a top 16% higher. In cells 1.8 times as large, three cases on graphene and h-BN had tops and wells within 7%. The other functionals are at the main one's lattice constant, so part of their spread is strain. In graphene and h-BN, RPBE gains about 0.8 eV for each Å by which the sheet's bonds lengthen in all, which can be most of a low barrier, and rev-vdW-DF2 a third of that. On the chalcogenides that turns the relaxations' noise into up to 0.01 eV, or all of helium's well. ", "definitions": "Energies count from the free, relaxed gas and the empty sheet, unless they say otherwise. The path runs from above the sheet to below it. A height is that of the gas's centre of mass over the sheet's middle plane, as that lies about the opening. A well is a minimum in which the gas is whole, and none of its atoms lies within 1.2 times their covalent radii's sum of one of the sheet's. A minimum that fails that test counts as bonded, but for a noble gas's. The energy that is simply called the well's is that of the lowest before the path's first hump, or where the faces are alike, of any deeper one after its last, whose mirror image would come first. One within the opening is any between the first and last humps, and can lie outside the sheet. The contacts are the shortest, and the tightest for the atoms' covalent radii, and needn't be whole shells. An element's widening is the mean move, away from the gas and within the sheet's plane, of its atom that is nearest to the gas and any up to 0.3 Å further. A tilt is the angle of the line from its O to the mean of its H from the upward normal.", "empty_sheet": {"cell": "Mo27S53", "lattice_constant_A": 3.176, "faces_are_alike": false, "widest_straight_channel_radius_to_the_nuclei_A": 1.77, "cell_moment_muB": 0, "gap_between_the_cells_levels_at_Γ_eV": {"r²SCAN+rVV10": 1.26, "HSE06+D3(BJ)": 1.72}, "about": "It was relaxed from the lowest form that an earlier search, in our DFT code, had found from starts near the plain cut. One whose atoms have hopped to other sites could be lower.", "largest_move_as_the_opening_relaxed_A": 0.1}, "free_gas": {"bonds_A": ["O–H 0.964", "O–H 0.964"], "moment_muB": 0}, "outcome": "There is no barrier to give, as the learned potential found no way on which the gas came through whole and left the sheet's atoms in their places. DFT didn't test that.", "energies": {"well_over_the_free_gas_eV": {"r²SCAN+rVV10": -0.218, "HSE06+D3(BJ)": -0.232, "rev-vdW-DF2": -0.184, "RPBE+D3(0)": -0.225}}, "agreement": {"well_over_the_free_gas": "The 4 functionals span 0.048 eV (22% of r²SCAN+rVV10's value), and agree on the sign."}, "well": {"height_A": 3.6, "from_the_axis_A": 0.11, "tilt_degrees": 120, "own_bonds_A": ["O–H 0.966", "O–H 0.969"], "closest_contacts_A": ["H to Mo 3.19", "H to Mo 3.21", "H to Mo 3.22"], "bader_charge_e": -0.04, "largest_move_of_a_sheet_atom_A": 0.01, "cell_moment_muB": 0, "gap_between_the_cells_levels_at_Γ_eV": {"r²SCAN+rVV10": 1.24, "HSE06+D3(BJ)": 1.72}}, "structures": {"about": "Cartesian positions in Å, from r²SCAN+rVV10, of the guest and then of 24 of the sheet's atoms about its way.", "cell": [[14.29, 8.25, 0.0], [-14.29, 8.25, 0.0], [0.0, 0.0, 17.0]], "empty": ["Mo 3.14 -1.81 -0.03", "Mo 1.53 0.89 -0.08", "S 3.08 0.00 1.52", "S 3.17 0.02 -1.60", "Mo 4.74 0.92 0.00", "Mo -1.53 0.89 -0.08", "S 0.00 0.00 -1.66", "Mo -3.17 3.65 0.00", "S -1.54 2.67 1.52", "S -1.60 2.73 -1.60", "Mo 0.00 3.63 -0.03", "S 1.54 2.67 1.52", "S 1.60 2.73 -1.60", "Mo 3.17 3.65 0.00", "Mo -1.58 -4.57 0.00", "Mo -3.14 -1.81 -0.03", "S -1.54 -2.67 1.52", "S -1.56 -2.75 -1.60", "Mo 1.58 -4.57 0.00", "Mo 0.00 -1.77 -0.08", "S 1.54 -2.67 1.52", "S 1.56 -2.75 -1.60", "S -3.08 0.00 1.52", "S -3.17 0.02 -1.60"], "well": ["O 0.15 -0.03 3.55", "H -0.68 -0.35 3.91", "H 0.01 -0.03 2.59", "Mo 3.14 -1.81 -0.03", "Mo 1.54 0.89 -0.08", "S 3.08 0.00 1.53", "S 3.17 0.02 -1.60", "Mo 4.74 0.92 0.00", "Mo -1.54 0.89 -0.08", "S 0.00 0.00 -1.66", "Mo -3.17 3.65 0.00", "S -1.54 2.67 1.52", "S -1.60 2.73 -1.60", "Mo 0.00 3.63 -0.03", "S 1.54 2.67 1.52", "S 1.60 2.73 -1.60", "Mo 3.17 3.65 0.00", "Mo -1.58 -4.57 0.00", "Mo -3.14 -1.81 -0.03", "S -1.54 -2.67 1.52", "S -1.57 -2.75 -1.60", "Mo 1.58 -4.57 0.00", "Mo 0.00 -1.78 -0.08", "S 1.54 -2.67 1.52", "S 1.57 -2.75 -1.60", "S -3.08 0.00 1.52", "S -3.17 0.02 -1.60"]}, "run_times": ["r²SCAN+rVV10 relaxations of the perfect sheet's unit in VASP, at eight lattice constants (3 atoms): 1,317 s on 8 vCPUs (AMD EPYC).", "r²SCAN+rVV10 relaxation in VASP, with any trials of other spin states, 5 runs (80 to 83 atoms): 375 to 5,149 s each on 32 vCPUs (AMD EPYC).", "r²SCAN+rVV10 relaxation in VASP, with any trials of other spin states (3 atoms): 185 s on 8 vCPUs (AMD EPYC).", "a search for resting places and paths, by the learned potential PET-MAD-S 1.6, 2 runs (83 atoms): 1,005 to 1,046 s each on 8 vCPUs (AMD EPYC).", "single points in VASP, with any trials of other spin states, by r²SCAN+rVV10, rev-vdW-DF2, RPBE+D3(0), 2 runs (80 to 83 atoms): 4,031 to 5,551 s each on 16 vCPUs (AMD EPYC).", "single points in VASP, with any trials of other spin states, by r²SCAN+rVV10, HSE06+D3(BJ), 2 runs (80 to 83 atoms): 1,906 to 2,617 s each on 32 vCPUs (AMD EPYC, Intel Xeon).", "the guest's vibrations by finite differences, in r²SCAN+rVV10, in VASP (3 atoms): 719 s on 8 vCPUs (AMD EPYC).", "single points in VASP, with any trials of other spin states, by r²SCAN+rVV10, rev-vdW-DF2, RPBE+D3(0) (3 atoms): 275 s on 8 vCPUs (AMD EPYC).", "single points in VASP, with any trials of other spin states, by r²SCAN+rVV10, HSE06+D3(BJ) (3 atoms): 217 s on 8 vCPUs (Intel Xeon).", "single points in VASP, with any trials of other spin states, by r²SCAN+rVV10 (3 atoms): 125 s on 8 vCPUs (AMD EPYC)."]}